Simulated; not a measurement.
{"formula": "Ba3Ag4As4", "space_group": "Immm", "property": "plasma frequency and Fermi velocity", "method": {"name": "r²SCAN+rVV10", "program": "The DFT code and BoltzTraP2 26.3.1", "known_error": "In our tests on 28 metals, its plasma frequencies missed the measured ones by 13% in the median and were mostly too high, most of all in the magnets Fe and FeSn, at 1.7 and 2.6 times the measured."}, "notes": ["BoltzTraP2 interpolated the bands from 903 irreducible k-points. The sums over the Fermi surface are at 300 K, without spin–orbit coupling. The plasma frequency is Drude's, unscreened. All electrons are taken to have one mean free path λ, which isn't calculated. Correlations that make electrons heavier are left out."], "caution": "Some of these results are doubtful; see the notes after them.", "structure": {"cell": {"a": 4.824, "b": 7.205, "c": 15.449}, "sites": [["Ba", "2a", 0, 0, 0], ["Ba", "4j", 0.5, 0, 0.3676], ["Ag", "8l", 0, 0.3085, 0.3335], ["As", "4h", 0, 0.1748, 0.5], ["As", "4i", 0, 0, 0.2166]], "relaxed_in": "r²SCAN+rVV10", "starting_structure": "a calculated one from the Open Quantum Materials Database"}, "values": {"plasma_frequency_eV": 1.49, "rms_fermi_velocity_1e5_m_per_s": 4.13, "resistivity_times_mean_free_path_1e-16_ohm_m2": 99.5, "lowest_plasma_frequency_eV": 0.26, "highest_plasma_frequency_eV": 2.01, "resistivity_times_mean_free_path_along_best_axis_1e-16_ohm_m2": 57.0, "resistivity_times_mean_free_path_along_worst_axis_1e-16_ohm_m2": null}, "ground_state": {"method": "r²SCAN+rVV10", "program": "dft", "energy_above_hull_meV_per_atom": 33, "magnetic_order": "none"}, "notes_on_the_results": {"notes": ["The plasma frequency is 2.01 eV along b, 1.60 along a and 0.26 along c, with a root mean square of 1.49. On their own k-mesh, these sums have 0.12 states per eV and atom at the Fermi level.", "The resistivity times λ is 57.0 × 10⁻¹⁶ Ω m² along b, 83.2 along a and 1700 along c, with a harmonic mean of 99.5. A product of over 999 isn't given as a value, since it is only rough, and the k-mesh's noise can make it far too low.", "In this method it has few carriers, whose number rests on a slight overlap of the bands, so these figures are only rough."]}, "run_times": {"this_property": ["r²SCAN+rVV10 single point with band energies, 7 runs (11 atoms, 200 k-points): from 11 s (bands at 65 k-points) to 22 s (bands at 320 k-points) on 16 vCPUs (AMD EPYC), summing to 2.0 min.", "BoltzTraP2, band interpolation and Boltzmann transport, 4 runs (11 atoms, 3 bands): from 6 s (65 irreducible k-points) to 8 s (903 irreducible k-points) on 4 vCPUs (Intel Xeon), summing to 26 s.", "Together these used 34 vCPU-minutes."]}}